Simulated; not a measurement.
{"formula": "NpI4Cl", "space_group": "I4/m", "property": "refractive index and optical absorption", "method": {"name": "r²SCAN+rVV10 by independent particles, moved to HSE06's gap, without excitons, local fields, phonons or spin–orbit coupling", "program": "dft", "known_error": "We have no test on magnets, and in our tests on 54 other crystals with direct gaps over 1.2 eV, it missed the refractive index measured below the gap by 3% on average."}, "notes": ["Spin–orbit coupling, which is left out, splits a partly filled f shell, and may change the gap and this spectrum markedly.", "The onsets share the error of HSE06's gap. We have no test on such magnets, and in our tests on four magnetic dioxides of actinides HSE06 missed the measured gap by 0.3 eV on average.", "The remaining notes are on the crystal's structure and ground state.", "A partly filled 5f shell has several states in r²SCAN, and a calculation can end in one that is up to 0.1 eV per atom above the lowest, with another gap and another ranking of the magnetic orders.", "The ground state's moments on neptunium are the spins alone, without the orbital moments that spin–orbit coupling brings. The real moments on neptunium, and their order, may be quite different, or they may vanish.", "r²SCAN puts the filled 5f levels of neptunium too high and the empty ones too low, so the real gap may be much wider than r²SCAN's, as it was by 1.5 to 2 eV in our tests of three dioxides.", "r²SCAN+rVV10 can choose the wrong magnetic order, or give one to a crystal that really has none."], "caution": "Some of these results are doubtful; see the notes after them.", "structure": {"cell": {"a": 9.559, "c": 5.367}, "sites": [["Np", "2a", 0, 0, 0], ["I", "8h", 0.0856, 0.2884, 0], ["Cl", "2b", 0, 0, 0.5]], "relaxed_in": "r²SCAN+rVV10", "starting_structure": "a calculated one from the Alexandria database"}, "values": {"refractive_index_at_long_wavelengths": 2.91, "electronic_permittivity": 8.48, "refractive_index_at_589_nm": 2.09, "refractive_index_at_589_nm_by_polarisation": {"across c": 2.13, "along c": 2.06}, "birefringence_at_long_wavelengths": 0.874, "birefringence_at_589_nm": 0.101, "abbe_number": null, "onset_of_direct_absorption_at_1_per_μm_eV": 0.75, "onset_above_band_gap_eV": 0.1, "onset_of_direct_absorption_at_10_per_μm_eV": 0.96, "direct_absorption_at_589_nm_per_μm": 16, "efficiency_of_an_ideal_solar_cell_0.5_μm_thick_by_direct_absorption_percent": 20.0}, "ground_state": {"method": "r²SCAN+rVV10", "program": "dft", "energy_above_hull_meV_per_atom": 157, "magnetic_order": "antiferromagnetic", "kind_of_order_is_decided_in_this_method": false}, "notes_on_the_results": {"notes": ["Every transition is moved up by 0.11 eV, which makes the least direct gap 0.65 eV, as in HSE06. That is also its band gap.", "The transition across r²SCAN+rVV10's least direct gap is weak: its Kane energy 2|p|²/m is 0.05 eV, as a mean over polarisations (0.08 across c and 0.00 along c). The first transition at that point whose mean Kane energy is 1 eV or more lies 2.93 eV higher.", "Some polarisation reaches 1 per μm at 0.65 eV, and at 0.90 eV all of them do, a spread of 0.25 eV. By axis, it is first reached at 0.68 eV across c and 0.84 eV along c. In between, the strongest absorption falls back to 1.4 per μm, at 0.75 eV.", "Up to 8 eV, the mean ε₂, smoothed by 0.1 eV, has peaks of 8.6 at 1.2 eV and 4.1 at 5.1 eV.", "Light of 589 nm lies above the direct gap, so the index there is the real part of a complex one, which we haven't tested and which can change fast with the wavelength. The mean index rises by 0.0456 from 656 to 486 nm, for an Abbe number of 24.0, which doesn't count, since the crystal absorbs at or near those wavelengths.", "Sunlight (AM1.5G) offers 61.1 mA/cm² above the band gap of 0.65 eV, of which a film 500 nm thick on a mirror, with no reflection at its front, absorbs 58.4. With only the radiative loss of a perfect absorber with that gap, a film's efficiency would be 20.0%.", "In a magnet one shift for all transitions is crude, and those within an ion's own shell, which colour many such crystals, are missing. Its magnetic order, with its orbitals, has less symmetry than the given structure, and so adds to any difference between polarisations. Domains, or warmth, would average that part out. Local fields would lower the index and the absorption most for light polarised perpendicular to its chains. With Np, spin–orbit coupling could lower the edge by anything from almost nothing to about 1.2 eV, and no value from this spectrum is corrected for that. If p, d or f levels of Np and I form a band edge, spin–orbit coupling mixes them, which can brighten a weak or forbidden transition, though not one that parity forbids, and can shrink the spread between polarisations. r²SCAN+rVV10 misplaces the f levels of Np, so the transitions from or to them are unreliable.", "The order of its spins splits polarisations that the given structure makes alike, so the spread of the onsets is unsure, and the birefringence may owe something to that order.", "Where absorption is strong near so narrow a direct gap, a small error in that gap changes the index greatly, even at long wavelengths. So the index, the permittivity and any birefringence may be far off.", "The remaining notes are on the crystal's structure and ground state.", "The magnetic order is undecided, since the lowest states are too close to rank with confidence.", "The gap depends on the order: in r²SCAN+rVV10 and on the same k-points, another state, with a net moment of 2.0 μB per formula unit, has a gap that is 0.11 eV narrower.", "In its magnetic order, a distortion strains the crystal by up to 0.4%, which is averaged out in the structure that is given."]}, "run_times": {"this_property": ["HSE06 single point with band energies, 2 runs (12 atoms, 24 k-points, bands at 5 k-points, spin-polarised): 15 to 24 min each on 32 vCPUs (Intel Xeon).", "PBEsol+U single point, 4 runs (12 atoms, 9 k-points, spin-polarised): 17 to 59 s each on 4 vCPUs (Intel Xeon), summing to 2.5 min.", "PBEsol+U search for the lowest filling of the orbitals (12 atoms, 9 k-points, spin-polarised, light settings): 5.9 min on 4 vCPUs (Intel Xeon).", "r²SCAN+rVV10 single point with independent-particle optics, 2 runs (12 atoms, 80 k-points, spin-polarised): 2.4 min (1 k-point for the optics, 46 empty bands) and 42 min (106 empty bands, k·p interpolation between the k-points) on 16 vCPUs (Intel Xeon).", "Together these used 33 vCPU-hours."]}}